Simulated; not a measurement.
{"material": "amorphous SiO₂/largely crystalline HfO₂ with an oxide layer of 75% Sc and 25% Al", "family": "dipole layers between amorphous silica and largely crystalline hafnia", "design": {"dopant": "Sc", "codopant": "Al", "share": 25}, "added_cations_1e14_per_cm2": {"Al": 1.81, "Sc": 5.44}, "method": "Learned potentials made this structure. NEP89 quenched the two films, and PET-MAD relaxed them, and then, with every mass set to 25 u, melted the middle of the stack at 5000 K, held it at 3200 K for 4.5 ps, cooled it to 1400 K in 9 ps and then to 100 K, and relaxed it. r²SCAN at 500 eV (PAW, Γ point, dipole correction) then relaxed it for up to 12 steps, towards 0.12 eV/Å. Atoms tagged 0 stayed where the potentials put them, and those tagged 2 moved as one body. The undoped stacks' and crystalline oxides' values were calculated beforehand in the DFT code, with the same PAW files. A threshold shift is the vacuum step of a blank, which is the same stack with a layer of HfO₂, less this stack's.", "check_against_measurements": "This method missed its check: for six elements, differences between mean shifts were 0.32 V off, where 0.25 was allowed and predicting no change gives 0.44. That supports a large change's direction, and not its size. The other quantities are unchecked. Measured with Al alone, in other stacks: +40 mV for each 10¹⁴/cm² (Suarez-Segovia et al., IEEE Electron Device Letters), and +0.12 V for 0.56 nm of its oxide (Zheng et al., IEEE Transactions on Electron Devices, 2022). Measured with Sc alone, in other stacks: −0.05 V for a whole film of its oxide, with fixed charge taken out (Adachi et al., ECS Transactions 11(4), 157, 2007).", "limits": "There is no silicon channel, gate metal or fixed charge, and the layer was put at the interface by hand. The potentials have no explicit long-range electrostatics. PET-MAD's energies favour large dipoles more than r²SCAN's do, so it probably exaggerates differences between layers. The slab's free faces can set its gap. The melt's height is fixed by an assumed volume for each oxide, which the added thickness mostly repeats.", "note": "This is one small glass. Its step scatters from glass to glass by 0.6 to 1.2 V, depending on the layer, so only the mean of many is a prediction. A state's shares are as the DFT code divides it among the atoms, and another division would give other shares.", "zero_of_the_shifts": "The blank only adds HfO₂ to HfO₂, which should shift nothing, yet its vacuum step lies 0.26 ± 0.05 V from that of the stack with no layer, for an unknown cause. So the zero of these shifts is unsure by about that much, and those from the blank were mostly more negative than the measured ones. This layer's mean shift is negative from the blank and positive from the stack with no layer, so the calculation doesn't show which way it moves a threshold.", "threshold_shift_of_all_cells_V": {"mean": -0.063, "standard_error": 0.067, "cells": 127, "mean_from_the_stack_with_no_layer": 0.198}, "r2SCAN": {"vacuum_step_hafnia_less_silica_eV": -0.907, "slab_gap_eV": 4.441, "highest_filled_state_shares": {"O": 0.95, "Si": 0.0, "Hf": 0.05, "Sc": 0.0, "Al": 0.0}, "lowest_empty_state_shares": {"O": 0.39, "Si": 0.0, "Hf": 0.59, "Sc": 0.02, "Al": 0.0}, "threshold_shift_V": -0.555, "largest_force_left_eV_per_angstrom": 0.11, "dopants": {"Al": {"effective_coordination_number": 3.96, "oxygen_bond_angstrom": 1.759, "share_of_its_oxygens_on_Si": 0.43, "share_of_its_oxygens_on_Hf": 0.43}, "Sc": {"effective_coordination_number": 4.79, "oxygen_bond_angstrom": 2.069, "share_of_its_oxygens_on_Si": 0.29, "share_of_its_oxygens_on_Hf": 0.62}}, "Si_O_Si_bridges": 43, "oxygens_on_one_Si": 9, "O_O_bonds": 0}, "structure_from_the_learned_potentials": {"cell_angstrom": [10.5, 10.5, 29.0], "elements": "O Si O O O O O O O O O O O Si Si Si O O Si Si O O O O Si Si O Si Si O Si O Si O O O O Si O Si Si O O O Si O O O O O Si O O O O O O O Si O Si O Si O O Si Si Si Si O O O Hf O O Hf Hf O O O O O O O O O O O O Hf O O O Hf O Hf O O O O O O Hf O Hf O O Hf Hf Hf O O Hf O O O Hf Hf O O O O Hf O Hf Hf O Hf O Hf O Hf O O Hf Hf O O O Hf O O O Hf O O Sc Al O O Sc O O O O O O O Sc Sc O Sc Al Sc", "tags": "01100111000100001100110111110001100100111000001010010110000111100011001111121122222111212221111211212221112211212222112211212122112221122211121211111111111111111111", "positions_angstrom": [[9.02, 7.674, 6.25], [8.806, 8.27, 12.522], [3.058, 7.76, 10.979], [6.569, 7.898, 8.86], [5.704, 0.952, 7.901], [1.96, 9.47, 12.867], [7.678, 7.565, 13.424], [2.91, 1.697, 9.773], [7.184, 9.766, 6.312], [5.627, 4.313, 5.684], [6.888, 3.154, 7.568], [0.125, 4.821, 12.729], [9.786, 10.264, 6.209], [10.114, 6.482, 6.588], [3.222, 9.884, 6.53], [6.782, 3.162, 5.94], [10.143, 7.445, 12.862], [2.042, 6.626, 13.371], [4.653, 4.762, 6.949], [9.652, 3.538, 6.224], [5.691, 5.864, 10.552], [0.902, 6.419, 10.868], [3.261, 10.345, 8.082], [6.094, 2.777, 9.887], [4.39, 5.223, 11.239], [2.28, 6.686, 10.083], [1.813, 9.92, 10.359], [0.724, 6.351, 12.502], [9.175, 4.836, 8.846], [6.327, 1.685, 5.45], [5.993, 0.391, 6.378], [6.776, 10.026, 10.35], [2.782, 9.261, 11.526], [0.166, 2.249, 6.083], [3.303, 5.57, 6.525], [10.213, 2.368, 12.31], [5.41, 5.811, 7.915], [2.508, 6.942, 6.942], [4.303, 9.784, 11.428], [5.746, 2.788, 11.444], [7.698, 8.875, 9.61], [2.224, 7.022, 8.534], [3.272, 8.268, 6.45], [9.987, 6.098, 8.18], [8.67, 9.215, 6.74], [1.891, 0.118, 5.909], [8.511, 8.237, 10.882], [4.352, 3.371, 7.786], [5.645, 1.32, 11.968], [10.084, 5.055, 5.778], [0.534, 0.724, 6.612], [9.622, 4.237, 10.293], [1.067, 7.062, 6.23], [2.397, 1.639, 12.424], [6.484, 3.709, 12.483], [8.748, 9.251, 8.362], [8.274, 3.358, 5.368], [9.363, 3.619, 7.808], [5.638, 2.512, 8.375], [4.178, 3.46, 11.346], [5.803, 10.248, 11.652], [4.306, 5.607, 12.754], [0.068, 3.717, 11.487], [4.597, 10.316, 5.81], [0.81, 0.624, 8.242], [6.348, 6.304, 9.115], [2.695, 2.516, 11.155], [3.538, 6.307, 14.023], [2.168, 0.381, 9.131], [7.698, 5.417, 9.11], [9.158, 9.82, 13.043], [3.216, 5.384, 10.174], [8.946, 5.457, 16.14], [4.528, 7.493, 14.508], [7.138, 8.931, 19.891], [1.943, 0.814, 23.199], [2.062, 10.206, 19.442], [0.458, 6.327, 19.63], [3.692, 7.213, 23.631], [3.692, 10.02, 23.571], [7.191, 10.022, 23.579], [7.194, 1.963, 23.629], [3.692, 4.771, 23.576], [0.06, 6.589, 16.337], [5.413, 8.778, 17.972], [3.761, 0.909, 19.779], [8.932, 4.817, 21.623], [1.896, 1.079, 17.935], [8.941, 7.539, 21.815], [8.942, 0.817, 23.201], [5.441, 10.065, 21.618], [2.196, 8.857, 17.973], [3.63, 3.572, 19.99], [5.497, 10.289, 19.376], [8.738, 4.655, 17.973], [1.943, 6.065, 23.203], [7.458, 6.995, 16.262], [7.074, 6.117, 19.736], [8.931, 10.066, 21.617], [0.027, 4.073, 15.739], [7.19, 4.773, 23.585], [5.441, 4.817, 21.622], [5.444, 0.816, 23.203], [8.949, 7.525, 18.656], [5.457, 4.791, 19.444], [3.745, 8.894, 19.968], [3.692, 1.961, 23.629], [0.193, 3.402, 22.103], [8.757, 2.622, 18.973], [2.006, 4.986, 19.475], [1.94, 4.813, 21.621], [5.349, 3.376, 18.066], [3.694, 8.651, 22.1], [1.943, 2.286, 21.812], [5.442, 7.538, 21.818], [1.94, 10.062, 21.616], [3.744, 7.511, 18.421], [9.1, 5.635, 19.729], [0.19, 10.021, 23.569], [0.193, 7.213, 23.629], [5.012, 0.828, 17.591], [10.37, 3.764, 19.883], [0.193, 8.65, 22.099], [10.014, 1.089, 19.242], [7.192, 3.406, 22.106], [9.015, 9.813, 19.339], [7.194, 7.215, 23.632], [3.693, 3.402, 22.103], [9.899, 9.654, 17.48], [6.711, 1.31, 16.637], [0.194, 1.962, 23.628], [8.941, 6.067, 23.206], [5.445, 2.289, 21.817], [7.268, 3.525, 20.011], [6.93, 7.433, 18.197], [5.443, 6.066, 23.207], [8.942, 2.29, 21.815], [0.191, 4.771, 23.574], [5.301, 6.218, 17.93], [3.647, 2.324, 18.302], [2.218, 3.785, 17.825], [1.942, 7.536, 21.814], [3.693, 6.096, 19.86], [7.192, 8.656, 22.103], [5.97, 2.563, 15.377], [8.057, 1.813, 13.945], [9.781, 2.94, 14.309], [7.786, 0.108, 13.891], [8.685, 2.032, 17.012], [6.442, 9.763, 13.048], [6.394, 8.12, 14.753], [1.548, 3.594, 10.854], [7.342, 0.801, 18.898], [3.212, 5.255, 15.177], [8.179, 4.343, 14.647], [0.315, 9.049, 19.965], [0.283, 1.206, 14.903], [7.137, 10.15, 15.51], [0.449, 7.733, 17.979], [0.784, 0.549, 13.077], [2.186, 6.346, 17.821], [1.666, 5.079, 16.309], [6.948, 3.21, 14.11], [0.084, 0.924, 16.962]]}, "structure_after_r2SCAN": {"cell_angstrom": [10.5, 10.5, 29.0], "elements": "O Si O O O O O O O O O O O Si Si Si O O Si Si O O O O Si Si O Si Si O Si O Si O O O O Si O Si Si O O O Si O O O O O Si O O O O O O O Si O Si O Si O O Si Si Si Si O O O Hf O O Hf Hf O O O O O O O O O O O O Hf O O O Hf O Hf O O O O O O Hf O Hf O O Hf Hf Hf O O Hf O O O Hf Hf O O O O Hf O Hf Hf O Hf O Hf O Hf O O Hf Hf O O O Hf O O O Hf O O Sc Al O O Sc O O O O O O O Sc Sc O Sc Al Sc", "tags": "01100111000100001100110111110001100100111000001010010110000111100011001111121122222111212221111211212221112211212222112211212122112221122211121211111111111111111111", "positions_angstrom": [[9.02, 7.674, 6.25], [8.773, 8.256, 12.476], [3.039, 7.755, 10.984], [6.569, 7.898, 8.86], [5.704, 0.952, 7.901], [1.97, 9.474, 12.854], [7.635, 7.535, 13.341], [2.896, 1.701, 9.763], [7.184, 9.766, 6.312], [5.627, 4.313, 5.684], [6.888, 3.154, 7.568], [0.089, 4.823, 12.696], [9.786, 10.264, 6.209], [10.114, 6.482, 6.588], [3.222, 9.884, 6.53], [6.782, 3.162, 5.94], [10.124, 7.456, 12.816], [1.992, 6.597, 13.367], [4.653, 4.762, 6.949], [9.652, 3.538, 6.224], [5.69, 5.878, 10.547], [0.892, 6.404, 10.839], [3.261, 10.345, 8.082], [6.088, 2.775, 9.874], [4.391, 5.218, 11.214], [2.278, 6.679, 10.078], [1.778, 9.918, 10.348], [0.691, 6.348, 12.467], [9.175, 4.836, 8.846], [6.327, 1.685, 5.45], [5.993, 0.391, 6.378], [6.776, 10.054, 10.297], [2.768, 9.263, 11.503], [0.166, 2.249, 6.083], [3.303, 5.57, 6.525], [10.183, 2.354, 12.247], [5.41, 5.811, 7.915], [2.508, 6.942, 6.942], [4.27, 9.812, 11.305], [5.701, 2.781, 11.413], [7.69, 8.883, 9.589], [2.224, 7.022, 8.534], [3.272, 8.268, 6.45], [9.987, 6.098, 8.18], [8.67, 9.215, 6.74], [1.891, 0.118, 5.909], [8.497, 8.223, 10.84], [4.352, 3.371, 7.786], [5.606, 1.316, 11.938], [10.084, 5.055, 5.778], [0.534, 0.724, 6.612], [9.605, 4.232, 10.282], [1.067, 7.062, 6.23], [2.369, 1.645, 12.404], [6.43, 3.748, 12.402], [8.748, 9.251, 8.362], [8.274, 3.358, 5.368], [9.363, 3.619, 7.808], [5.638, 2.512, 8.375], [4.144, 3.455, 11.318], [5.77, 10.253, 11.573], [4.276, 5.624, 12.716], [0.056, 3.714, 11.464], [4.597, 10.316, 5.81], [0.81, 0.624, 8.242], [6.348, 6.304, 9.115], [2.673, 2.523, 11.141], [3.504, 6.295, 13.988], [2.168, 0.381, 9.131], [7.698, 5.417, 9.11], [9.103, 9.811, 12.975], [3.225, 5.386, 10.145], [8.83, 5.478, 15.969], [4.438, 7.526, 14.456], [6.994, 8.935, 19.678], [1.806, 0.816, 22.981], [1.932, 10.194, 19.239], [0.327, 6.337, 19.427], [3.555, 7.215, 23.413], [3.555, 10.022, 23.354], [7.054, 10.024, 23.361], [7.057, 1.966, 23.412], [3.555, 4.773, 23.359], [-0.06, 6.603, 16.115], [5.276, 8.755, 17.756], [3.624, 0.909, 19.587], [8.795, 4.819, 21.405], [1.768, 1.066, 17.747], [8.804, 7.541, 21.598], [8.804, 0.819, 22.984], [5.304, 10.067, 21.4], [2.064, 8.85, 17.774], [3.494, 3.573, 19.769], [5.338, 10.274, 19.165], [8.601, 4.669, 17.779], [1.806, 6.067, 22.986], [7.34, 6.99, 16.104], [6.939, 6.115, 19.556], [8.794, 10.068, 21.4], [-0.086, 4.069, 15.608], [7.053, 4.775, 23.367], [5.304, 4.819, 21.404], [5.306, 0.818, 22.985], [8.811, 7.533, 18.459], [5.329, 4.772, 19.229], [3.619, 8.889, 19.75], [3.555, 1.963, 23.411], [0.056, 3.404, 21.886], [8.627, 2.639, 18.767], [1.862, 4.985, 19.261], [1.803, 4.815, 21.403], [5.251, 3.317, 17.886], [3.557, 8.653, 21.883], [1.806, 2.288, 21.594], [5.305, 7.54, 21.6], [1.803, 10.064, 21.398], [3.607, 7.492, 18.208], [8.968, 5.646, 19.533], [0.053, 10.023, 23.351], [0.056, 7.215, 23.411], [4.85, 0.788, 17.389], [10.239, 3.766, 19.667], [0.056, 8.652, 21.882], [9.87, 1.087, 19.018], [7.055, 3.409, 21.888], [8.876, 9.809, 19.134], [7.057, 7.217, 23.414], [3.556, 3.404, 21.885], [9.768, 9.642, 17.282], [6.567, 1.312, 16.502], [0.057, 1.964, 23.41], [8.804, 6.069, 22.989], [5.308, 2.291, 21.6], [7.143, 3.534, 19.798], [6.785, 7.42, 18.029], [5.306, 6.068, 22.989], [8.805, 2.292, 21.597], [0.054, 4.773, 23.357], [5.176, 6.185, 17.728], [3.51, 2.312, 18.1], [2.089, 3.78, 17.615], [1.805, 7.538, 21.596], [3.553, 6.097, 19.646], [7.055, 8.658, 21.886], [5.823, 2.529, 15.212], [7.946, 1.798, 13.797], [9.663, 2.908, 14.234], [7.724, 0.092, 13.799], [8.566, 2.049, 16.802], [6.39, 9.722, 12.955], [6.324, 8.133, 14.65], [1.537, 3.609, 10.836], [7.194, 0.807, 18.679], [3.228, 5.207, 15.114], [8.073, 4.32, 14.531], [0.177, 9.054, 19.754], [0.18, 1.193, 14.784], [7.052, 10.142, 15.4], [0.314, 7.736, 17.766], [0.75, 0.536, 13.01], [2.037, 6.34, 17.613], [1.56, 5.086, 16.104], [6.848, 3.197, 14.012], [-0.047, 0.916, 16.816]]}, "run_times": ["melt and quench of 2 cells with the learned potential PET-MAD, 64 runs (164 atoms): 2,057 to 5,938 s each on 4 vCPUs (AMD EPYC, Intel Xeon).", "r²SCAN relaxation, 128 runs (164 atoms): 103 to 852 s each on 16 vCPUs (AMD EPYC, Intel Xeon).", "HSE06 single point, 4 runs (164 atoms): 403 to 654 s each on 16 vCPUs (AMD EPYC)."]}